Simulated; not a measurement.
{"formula": "La6GeS4", "space_group": "Cmcm", "property": "orbital make-up of the electronic states", "method": {"name": "r²SCAN+rVV10, with Löwdin's projections of the states", "program": "our DFT code", "known_error": "In our tests on 61 crystals, our DFT code and VASP agreed within 0.05 eV on a centre and 1 point on a share nine times in ten, but another choice of orbitals often changes a share by 10 to 60% of itself, and typically moves a centre by 0.1 eV, or by 0.3 for an early metal's d and 0.7 for a metal's p."}, "notes": ["Our DFT code projects the states on free atoms' orbitals, made orthogonal by Löwdin's method, and our own script averages over energy, so counts and shares are approximate.", "A shell's centre is the mean energy of the middle 80% of its filled states, over all its element's atoms, and its marks are the means around their 10% and 90% points. Its count includes its share of the bonds, so a formally empty shell has one too.", "Energies are from the Fermi level, and states are counted down to −12 eV, or −17 for La 5d, Ge 4s, Ge 4p and S 3p. A shell may have gaps between its marks, so its centre is a mean and needn't be a level. Weight in a distant band can pull a mark far out, and the centre too.", "Densities of states are of both spins, and are converged to about 5%, except beside narrow peaks and in dips. Those at the Fermi level are averaged over about 0.1 eV, so beside a steep edge they take in its tail.", "The rest of the states lies in shells that aren't named, such as most elements' outer s, or in no orbital, as between the atoms. Most metals' empty p shells aren't projected on, so their neighbours' counts and shares take in part of that weight.", "The d shell of La is wide enough to take in part of the neighbours' states, so its weight in the filled states and at the Fermi level can be too high.", "The f shell of La is empty in the free atom, so its count is mixed in from other states, and its weight in the filled states and at the Fermi level depends much on the projection.", "The remaining notes are on the crystal's structure and ground state.", "r²SCAN+rVV10 can give a metal moments that are too large, or that the real one lacks, and can choose the wrong order."], "caution": "The crystal's structure or ground state is in some doubt; see the notes after the results.", "structure": {"cell": {"a": 4.205, "b": 13.616, "c": 21.016}, "sites": [["La", "4a", 0, 0, 0], ["La", "4c", 0, 0.1757, 0.25], ["La", "8f", 0, 0.272, 0.5837], ["La", "8f", 0, 0.4524, 0.1641], ["Ge", "4c", 0, 0.8378, 0.25], ["S", "8f", 0, 0.092, 0.1248], ["S", "8f", 0, 0.3629, 0.0408]], "relaxed_in": "r²SCAN+rVV10", "starting_structure": "a calculated one from the Alexandria database"}, "values": {"filled_shells": {"La 5d": {"electrons_per_atom": 2.1, "centre_eV": -2.74, "lower_mark_eV": null, "upper_mark_eV": -0.3}, "La 4f": {"electrons_per_atom": 0.2, "centre_eV": -2.28, "lower_mark_eV": -4.9, "upper_mark_eV": -0.1}, "Ge 4s": {"electrons_per_atom": 1.4, "centre_eV": -7.91, "lower_mark_eV": -8.0, "upper_mark_eV": -7.4}, "Ge 4p": {"electrons_per_atom": 3.0, "centre_eV": -1.76, "lower_mark_eV": -2.1, "upper_mark_eV": -1.0}, "S 3p": {"electrons_per_atom": 4.4, "centre_eV": -4.65, "lower_mark_eV": -5.4, "upper_mark_eV": -4.1}}, "states_at_the_fermi_level_per_eV_per_atom": 0.66, "mean_states_per_eV_per_atom_in_ranges_from_the_fermi_level": {"−1.5 to 0 eV": 0.41, "−0.3 to 0 eV": 0.48, "0 to 0.3 eV": 0.82, "0 to 1.5 eV": 1.0}, "shares_at_the_fermi_level_percent": {"La 5d": 75, "La 4f": 13, "S 3p": 4, "Ge 4p": 2, "the rest": 7}, "states_at_the_fermi_level_per_eV_per_atom_of_its_element": {"La 5d": 0.9, "La 4f": 0.15, "Ge 4s": 0.006, "Ge 4p": 0.14, "S 3p": 0.064}}, "ground_state": {"method": "r²SCAN+rVV10", "program": "our DFT code", "energy_above_hull_meV_per_atom": 36, "magnetic_order": "ferromagnetic", "kind_of_order_is_decided_in_this_method": false}, "notes_on_the_results": {"notes": ["Part of La 5d lies far down, among the s bands, which pull its lower mark down to −8.0 eV, so that isn't given as a value.", "Within 1.5 eV of the Fermi level the density of states, per eV and atom and averaged over about 0.1 eV, is highest (2.30) at the upper end of that range. Within 1.5 eV of the Fermi level it is lowest (0.22) at the lower end of that range.", "The remaining notes are on the crystal's structure and ground state.", "The magnetic order is undecided, since a rougher run with opposed spins, which are slight within the atomic spheres, ended near or below parallel spins and wasn't followed up."]}, "run_times": {"this_property": ["Our DFT code, r²SCAN+rVV10 single point with density of states, 4 runs (22 atoms, 1,024-point k-mesh for the density of states, spin-polarised): from 7.3 min to 11 min (both of those: 243 k-points) on 16 vCPUs, summing to 37 min."]}}